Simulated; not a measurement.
{"formula": "KNi2Se2", "space_group": "I4/mmm", "property": "magnetic moments under pressure", "method": {"name": "r²SCAN, from cells of slightly less and more volume with the shape and atoms relaxed, at 0 K", "program": "dft", "known_error": "In our tests of r²SCAN on three strongly magnetic metals, the net moment's fall with pressure was within 12% of the measured one in two of them, but three times too small in YFe₂, and in 29 crystals whose d ln m/d ln V was 1 or more, another meta-GGA found no magnetic order in half, and typically differed by a factor of two in the rest."}, "notes": ["The remaining notes are on the crystal's structure and ground state.", "r²SCAN can give a metal moments that are too large, or that the real one lacks, and can choose the wrong order."], "values": {"log_moment_slope_with_log_volume": 0.95, "hydrostatic_bulk_modulus_GPa": 42.4}, "structure": {"cell": {"a": 3.818, "c": 13.838}, "sites": [["K", "2a", 0, 0, 0], ["Ni", "4d", 0, 0.5, 0.25], ["Se", "4e", 0, 0, 0.3542]], "relaxed_in": "r²SCAN", "starting_structure": "a measured one from the Crystallography Open Database"}, "ground_state": {"method": "r²SCAN", "program": "dft", "energy_above_hull_meV_per_atom": 39, "magnetic_order": "ferromagnetic"}, "notes_on_the_results": {"notes": ["With 2% less and more volume (steps of 0.02 in ln V), and the shape and atoms relaxed, in the same magnetic order, the pressure changes by +0.90 and −0.80 GPa, which is a bulk modulus of 42.4 GPa. Each 1% of volume changes a by 0.25% and c by 0.50%.", "The integral of the spin density's size, which is 0.52 μB per atom, changes by −1.78% when squeezed and by +2.02% when stretched, so d ln m/d ln V is 0.95. The net moment changes by −0.043 and +0.049 μB per formula unit."]}, "run_times": {"this_property": ["r²SCAN relaxation in a fixed cell, 5 runs (5 atoms, 972 k-points, spin-polarised): from 10 s (1 step) to 17 s (3 steps) on 16 vCPUs (AMD EPYC), summing to 66 s."]}}